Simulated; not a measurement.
{"material": "amorphous SiO₂/largely crystalline HfO₂ with an oxide layer of 75% Li and 25% Mo", "family": "dipole layers between amorphous silica and largely crystalline hafnia", "design": {"dopant": "Mo", "codopant": "Li", "share": 75}, "added_cations_1e14_per_cm2": {"Li": 5.44, "Mo": 1.81}, "method": "Learned potentials made this structure. NEP89 quenched the two films, and PET-MAD relaxed them, and then, with every mass set to 25 u, melted the middle of the stack at 5000 K, held it at 3200 K for 4.5 ps, cooled it to 1400 K in 9 ps and then to 100 K, and relaxed it. r²SCAN at 500 eV (PAW, Γ point, dipole correction) then relaxed it for up to 12 steps, towards 0.12 eV/Å. Atoms tagged 0 stayed where the potentials put them, and those tagged 2 moved as one body. The undoped stacks' and crystalline oxides' values were calculated beforehand in the DFT code, with the same PAW files. A threshold shift is the vacuum step of a blank, which is the same stack with a layer of HfO₂, less this stack's.", "check_against_measurements": "This method missed its check: for six elements, differences between mean shifts were 0.32 V off, where 0.25 was allowed and predicting no change gives 0.44. That supports a large change's direction, and not its size. The other quantities are unchecked. No measured shift was compared for Li. No measured shift was compared for Mo.", "limits": "There is no silicon channel, gate metal or fixed charge, and the layer was put at the interface by hand. The potentials have no explicit long-range electrostatics. PET-MAD's energies favour large dipoles more than r²SCAN's do, so it probably exaggerates differences between layers. The slab's free faces can set its gap. The melt's height is fixed by an assumed volume for each oxide, which the added thickness mostly repeats.", "note": "This is one small glass. Its step scatters from glass to glass by 0.6 to 1.2 V, depending on the layer, so only the mean of many is a prediction. A state's shares are as the DFT code divides it among the atoms, and another division would give other shares.", "zero_of_the_shifts": "The blank only adds HfO₂ to HfO₂, which should shift nothing, yet its vacuum step lies 0.26 ± 0.05 V from that of the stack with no layer, for an unknown cause. So the zero of these shifts is unsure by about that much, and those from the blank were mostly more negative than the measured ones.", "threshold_shift_of_all_cells_V": {"mean": -0.818, "standard_error": 0.082, "cells": 128, "mean_from_the_stack_with_no_layer": -0.553}, "r2SCAN": {"vacuum_step_hafnia_less_silica_eV": -0.747, "slab_gap_eV": 1.947, "highest_filled_state_shares": {"O": 0.95, "Si": 0.0, "Hf": 0.05, "Li": 0.0, "Mo": 0.0}, "lowest_empty_state_shares": {"O": 0.35, "Si": 0.01, "Hf": 0.03, "Li": 0.0, "Mo": 0.61}, "threshold_shift_V": -0.355, "largest_force_left_eV_per_angstrom": 0.081, "dopants": {"Li": {"effective_coordination_number": 2.74, "oxygen_bond_angstrom": 1.955, "share_of_its_oxygens_on_Si": 0.53, "share_of_its_oxygens_on_Hf": 0.53}, "Mo": {"effective_coordination_number": 3.88, "oxygen_bond_angstrom": 1.806, "share_of_its_oxygens_on_Si": 0.33, "share_of_its_oxygens_on_Hf": 0.44}}, "Si_O_Si_bridges": 42, "oxygens_on_one_Si": 12, "O_O_bonds": 0}, "structure_from_the_learned_potentials": {"cell_angstrom": [10.5, 10.5, 28.0], "elements": "O Si O Si O O Si Si O Si O Si O O O O Si O O O O Si Si O O O Si O O O O O Si O O O O Si O O O O Si O O Si Si Si O O O Si O O Si O O O O O O Si Si O O O O O Si Si Si Si O O O O O Hf O Hf O Hf O O O O Hf O O O Hf O O O Hf Hf O O O O O Hf O O O Hf O O O O O Hf Hf Hf Hf Hf Hf O O Hf O O O O Hf Hf O Hf O O Hf O Hf O O O O Hf Hf Hf O O O O O Li Li O Mo Li Li O Li O O O Li Mo O O O", "tags": "11000111100000111010100001100110101010001001010000001100100111111111110012121112111122121221121111122122122212211212212221221212222211112212121111111111111111111", "positions_angstrom": [[1.933, 8.709, 10.742], [7.091, 10.209, 13.114], [5.775, 4.204, 5.362], [0.482, 7.724, 6.006], [7.397, 4.171, 7.372], [3.125, 3.875, 9.755], [5.608, 10.325, 10.618], [1.72, 8.441, 12.365], [6.475, 1.226, 13.356], [7.151, 4.893, 5.926], [1.87, 5.605, 8.241], [2.647, 4.184, 8.252], [4.549, 8.046, 6.264], [10.038, 4.964, 7.237], [6.926, 2.672, 9.45], [6.984, 5.235, 10.015], [6.193, 6.61, 9.726], [0.224, 9.252, 5.461], [7.4, 7.764, 9.669], [6.677, 8.81, 7.376], [7.091, 9.412, 14.501], [1.114, 0.074, 5.914], [10.056, 5.0, 5.606], [2.691, 8.866, 8.167], [0.391, 0.531, 7.282], [0.549, 4.455, 12.075], [5.591, 2.221, 12.403], [0.072, 7.45, 7.581], [1.223, 1.496, 5.133], [10.288, 5.601, 9.75], [0.427, 1.305, 11.869], [8.544, 4.627, 5.102], [2.698, 9.582, 9.631], [0.797, 4.043, 5.126], [4.221, 2.812, 12.992], [3.434, 2.932, 5.417], [6.803, 10.295, 9.552], [5.918, 7.465, 6.895], [4.088, 4.281, 7.516], [10.306, 6.548, 5.124], [6.52, 3.443, 11.914], [8.363, 1.619, 7.467], [0.286, 5.98, 8.262], [0.728, 3.028, 9.916], [2.669, 10.062, 5.967], [7.338, 3.792, 10.554], [9.507, 0.617, 8.09], [7.537, 9.067, 8.722], [5.611, 6.534, 8.187], [2.092, 7.518, 5.954], [8.942, 9.605, 8.194], [4.738, 3.371, 6.32], [9.965, 1.125, 14.164], [9.859, 0.919, 9.62], [7.131, 2.637, 7.857], [1.788, 3.089, 7.379], [8.905, 3.608, 10.84], [5.706, 2.26, 7.09], [6.842, 6.506, 5.958], [5.158, 1.332, 11.075], [4.266, 9.699, 10.014], [10.112, 0.241, 12.832], [3.457, 6.762, 15.527], [4.645, 7.94, 15.315], [5.019, 6.808, 10.782], [1.122, 6.937, 12.44], [6.068, 9.545, 11.993], [2.075, 0.651, 9.783], [0.706, 1.462, 10.275], [10.382, 4.227, 10.63], [1.808, 2.898, 5.742], [3.081, 8.616, 6.602], [9.064, 10.497, 19.183], [2.009, 9.049, 22.894], [0.458, 3.909, 18.205], [5.51, 9.047, 22.89], [5.746, 7.769, 18.045], [0.315, 5.896, 18.681], [8.9, 5.59, 19.215], [3.76, 2.65, 22.456], [7.952, 7.59, 16.817], [3.641, 0.298, 18.303], [7.368, 0.072, 16.917], [5.041, 3.481, 15.732], [3.762, 4.119, 21.066], [7.262, 4.118, 21.075], [5.19, 3.745, 17.72], [2.018, 6.606, 22.839], [9.994, 9.643, 16.243], [0.259, 4.122, 21.078], [7.259, 2.645, 22.461], [8.576, 10.325, 12.434], [5.496, 0.034, 19.188], [9.009, 6.605, 22.846], [3.836, 6.94, 18.764], [0.283, 10.031, 18.149], [4.638, 10.152, 16.466], [2.174, 7.807, 15.556], [2.197, 5.728, 19.259], [2.013, 3.798, 22.886], [7.264, 1.393, 20.875], [6.312, 8.849, 16.358], [3.768, 6.647, 20.88], [0.252, 1.396, 20.88], [3.426, 5.633, 14.366], [5.512, 5.236, 21.363], [0.257, 9.368, 21.081], [7.262, 6.646, 20.884], [5.387, 5.334, 19.181], [3.758, 9.367, 21.074], [9.008, 3.796, 22.894], [0.019, 3.717, 16.305], [3.483, 3.67, 14.617], [3.761, 7.898, 22.467], [9.842, 7.662, 16.2], [0.259, 7.901, 22.474], [9.01, 5.237, 21.37], [1.813, 0.329, 19.196], [5.511, 1.353, 22.826], [7.26, 7.898, 22.47], [3.758, 1.392, 20.875], [3.129, 0.402, 14.29], [7.262, 9.365, 21.076], [5.511, 6.603, 22.84], [9.007, 0.938, 15.912], [0.258, 2.649, 22.464], [9.755, 7.362, 14.262], [5.511, 10.481, 21.357], [0.262, 6.648, 20.889], [9.008, 9.049, 22.898], [2.008, 10.485, 21.363], [5.507, 3.795, 22.887], [7.137, 6.284, 18.42], [3.23, 8.701, 18.454], [3.685, 5.97, 16.934], [6.769, 5.036, 17.033], [2.008, 1.357, 22.831], [9.008, 10.485, 21.364], [7.221, 0.895, 18.801], [2.013, 5.238, 21.364], [8.704, 2.899, 15.913], [9.006, 1.354, 22.837], [1.636, 3.235, 15.192], [6.71, 2.644, 18.249], [9.944, 4.635, 14.354], [0.322, 2.999, 13.401], [7.178, 3.933, 15.623], [10.475, 5.786, 16.643], [3.177, 9.572, 15.337], [3.702, 5.436, 10.598], [3.654, 2.207, 10.135], [10.363, 1.436, 17.259], [0.668, 2.337, 19.189], [0.562, 9.455, 12.905], [3.093, 8.616, 13.184], [8.746, 6.036, 12.182], [4.688, 7.946, 12.235], [10.128, 5.958, 13.14], [2.116, 10.241, 16.632], [3.866, 2.247, 17.956], [0.18, 7.964, 18.114]]}, "structure_after_r2SCAN": {"cell_angstrom": [10.5, 10.5, 28.0], "elements": "O Si O Si O O Si Si O Si O Si O O O O Si O O O O Si Si O O O Si O O O O O Si O O O O Si O O O O Si O O Si Si Si O O O Si O O Si O O O O O O Si Si O O O O O Si Si Si Si O O O O O Hf O Hf O Hf O O O O Hf O O O Hf O O O Hf Hf O O O O O Hf O O O Hf O O O O O Hf Hf Hf Hf Hf Hf O O Hf O O O O Hf Hf O Hf O O Hf O Hf O O O O Hf Hf Hf O O O O O Li Li O Mo Li Li O Li O O O Li Mo O O O", "tags": "11000111100000111010100001100110101010001001010000001100100111111111110012121112111122121221121111122122122212211212212221221212222211112212121111111111111111111", "positions_angstrom": [[1.978, 8.806, 10.778], [7.207, 10.262, 13.104], [5.775, 4.204, 5.362], [0.482, 7.724, 6.006], [7.397, 4.171, 7.372], [3.139, 3.889, 9.753], [5.643, 10.349, 10.643], [1.828, 8.526, 12.408], [6.59, 1.275, 13.336], [7.151, 4.893, 5.926], [1.87, 5.605, 8.241], [2.647, 4.184, 8.252], [4.549, 8.046, 6.264], [10.038, 4.964, 7.237], [6.957, 2.692, 9.452], [7.02, 5.258, 10.012], [6.202, 6.616, 9.726], [0.224, 9.252, 5.461], [7.406, 7.767, 9.664], [6.677, 8.81, 7.376], [7.239, 9.517, 14.517], [1.114, 0.074, 5.914], [10.056, 5.0, 5.606], [2.691, 8.866, 8.167], [0.391, 0.531, 7.282], [0.617, 4.514, 12.056], [5.663, 2.257, 12.422], [0.072, 7.45, 7.581], [1.223, 1.496, 5.133], [10.286, 5.631, 9.752], [0.529, 1.313, 11.825], [8.544, 4.627, 5.102], [2.734, 9.624, 9.621], [0.797, 4.043, 5.126], [4.338, 2.88, 13.069], [3.434, 2.932, 5.417], [6.819, 10.308, 9.55], [5.918, 7.465, 6.895], [4.088, 4.281, 7.516], [10.306, 6.548, 5.124], [6.567, 3.482, 11.908], [8.363, 1.619, 7.467], [0.286, 5.98, 8.262], [0.737, 3.066, 9.889], [2.669, 10.062, 5.967], [7.379, 3.818, 10.549], [9.507, 0.617, 8.09], [7.537, 9.067, 8.722], [5.611, 6.534, 8.187], [2.092, 7.518, 5.954], [8.942, 9.605, 8.194], [4.738, 3.371, 6.32], [10.062, 1.253, 14.134], [9.886, 0.932, 9.609], [7.131, 2.637, 7.857], [1.788, 3.089, 7.379], [8.94, 3.637, 10.856], [5.706, 2.26, 7.09], [6.842, 6.506, 5.958], [5.192, 1.357, 11.112], [4.304, 9.74, 10.008], [10.219, 0.307, 12.84], [3.666, 6.917, 15.586], [4.827, 8.111, 15.373], [5.036, 6.822, 10.789], [1.244, 7.011, 12.46], [6.159, 9.58, 12.008], [2.114, 0.697, 9.711], [0.744, 1.494, 10.23], [10.413, 4.262, 10.641], [1.808, 2.898, 5.742], [3.081, 8.616, 6.602], [9.277, 10.799, 19.205], [2.214, 9.39, 22.937], [0.695, 4.119, 18.288], [5.714, 9.388, 22.932], [5.936, 8.035, 18.099], [0.508, 6.106, 18.72], [9.093, 5.86, 19.268], [3.965, 2.991, 22.499], [8.144, 7.825, 16.876], [3.86, 0.549, 18.32], [7.525, 0.319, 16.953], [5.276, 3.695, 15.777], [3.967, 4.46, 21.108], [7.466, 4.459, 21.117], [5.35, 4.042, 17.764], [2.223, 6.947, 22.881], [10.133, 9.839, 16.293], [0.464, 4.463, 21.12], [7.464, 2.986, 22.503], [8.694, 10.364, 12.425], [5.695, 0.343, 19.227], [9.214, 6.946, 22.888], [4.032, 7.209, 18.815], [0.484, 10.261, 18.186], [4.801, 10.357, 16.47], [2.362, 7.935, 15.62], [2.398, 6.02, 19.301], [2.218, 4.139, 22.928], [7.468, 1.734, 20.917], [6.492, 9.068, 16.404], [3.972, 6.988, 20.922], [0.457, 1.737, 20.922], [3.641, 5.78, 14.432], [5.717, 5.578, 21.405], [0.462, 9.709, 21.123], [7.467, 6.987, 20.926], [5.59, 5.628, 19.234], [3.963, 9.708, 21.116], [9.212, 4.138, 22.936], [0.235, 3.848, 16.403], [3.697, 3.818, 14.688], [3.966, 8.24, 22.509], [10.033, 7.849, 16.252], [0.464, 8.242, 22.516], [9.214, 5.579, 21.412], [2.017, 0.62, 19.199], [5.716, 1.695, 22.869], [7.464, 8.239, 22.513], [3.963, 1.734, 20.917], [3.288, 0.514, 14.282], [7.466, 9.706, 21.118], [5.716, 6.944, 22.882], [9.178, 1.126, 15.931], [0.463, 2.991, 22.507], [9.917, 7.437, 14.319], [5.715, 10.822, 21.4], [0.466, 6.989, 20.931], [9.212, 9.39, 22.941], [2.213, 10.826, 21.405], [5.712, 4.136, 22.929], [7.344, 6.547, 18.454], [3.433, 8.969, 18.474], [3.919, 6.144, 17.004], [6.947, 5.297, 17.076], [2.212, 1.699, 22.873], [9.213, 10.826, 21.406], [7.419, 1.195, 18.834], [2.217, 5.579, 21.406], [8.883, 3.08, 15.98], [9.21, 1.696, 22.88], [1.882, 3.389, 15.321], [6.867, 2.938, 18.313], [10.223, 4.729, 14.415], [0.484, 3.095, 13.446], [7.346, 4.12, 15.712], [10.598, 5.951, 16.703], [3.327, 9.728, 15.377], [3.672, 5.488, 10.588], [3.681, 2.229, 10.158], [10.597, 1.655, 17.224], [0.981, 2.539, 19.222], [0.676, 9.53, 12.998], [3.212, 8.706, 13.199], [8.831, 6.048, 12.299], [4.788, 7.937, 12.305], [10.262, 6.042, 13.194], [2.23, 10.4, 16.609], [4.051, 2.494, 17.94], [0.395, 8.181, 18.136]]}, "run_times": ["melt and quench of 2 cells with the learned potential PET-MAD, 64 runs (161 atoms): 2,026 to 5,312 s each on 4 vCPUs (AMD EPYC, Intel Xeon).", "r²SCAN relaxation, 128 runs (161 atoms): 101 to 1,311 s each on 16 vCPUs (AMD EPYC, Intel Xeon).", "HSE06 single point, 4 runs (161 atoms): 416 to 1,036 s each on 16 vCPUs (AMD EPYC, Intel Xeon)."]}